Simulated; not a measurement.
{"formula": "GaBr2F", "space_group": "Pnna", "property": "band gap", "method": {"name": "HSE06, without phonons or spin–orbit coupling, but for the values that name the coupling", "program": "dft"}, "values": {"band_gap_eV": 4.38, "gap_type": "direct", "valence_top_at": "Γ", "conduction_bottom_at": "Γ", "least_direct_gap_eV": 4.38, "band_gap_with_spin_orbit_eV": 4.31}, "structure": {"cell": {"a": 6.467, "b": 4.517, "c": 15.566}, "sites": [["Ga", "4c", 0.25, 0, 0.1648], ["Br", "8e", -0.0108, 0.2503, 0.1027], ["F", "4d", 0.3637, 0.25, 0.25]], "relaxed_in": "r²SCAN+rVV10", "starting_structure": "a calculated one from the Alexandria database"}, "ground_state": {"method": "r²SCAN+rVV10", "program": "dft", "energy_above_hull_meV_per_atom": 60, "band_gap_eV": 3.56, "magnetic_order": "none"}, "notes_on_the_results": {"notes": ["The gap with spin–orbit coupling is HSE06's, less the 0.07 eV that the coupling takes from the gap in r²SCAN on this structure."], "on_the_method": {"known_error": "In our tests on ten ionic halides to which it gave 4 to 6 eV, HSE06 was 1.1 to 2.6 eV narrower than the measured band gap."}}, "run_times": {"this_property": ["HSE06 single point with band energies (16 atoms, 18 k-points, bands at 6 k-points): 23 s on 16 vCPUs (Intel Xeon).", "r²SCAN single point, 2 runs (16 atoms): 9 s (24 k-points) and 18 s (84 k-points) on 4 vCPUs (Intel Xeon).", "r²SCAN single point with band energies (16 atoms, 24 k-points, bands at 44 k-points): 12 s on 16 vCPUs (Intel Xeon).", "r²SCAN single point with band energies (16 atoms, 24 k-points, bands at 4 k-points): 16 s on 4 vCPUs (Intel Xeon).", "r²SCAN+SOC single point with band energies (16 atoms, 24 k-points, with a search for the band edges over many further k-points): 10 s on 16 vCPUs (Intel Xeon).", "Together these used 15 vCPU-minutes.", "Of these, the runs added for a study of the band edges with spin–orbit coupling (methods run: r²SCAN, r²SCAN+SOC) used 8.7 vCPU-minutes.", "A calculation may also rest on runs that weren't added for it."]}}